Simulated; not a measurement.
{"formula": "Sr2IrGe", "space_group": "Amm2", "property": "Mössbauer parameters", "of": {"nucleus": "193Ir"}, "method": {"name": "r²SCAN", "program": "dft", "known_error": "These runs use's own PAW data, which differ from the ground state's."}, "notes": ["Spin–orbit coupling is left out, which can move the gradients at and beside Ir. In our tests it moved some heavy elements' by next to nothing, and Bi's in Bi₂Se₃ by over half."], "caution": "The crystal's structure or ground state is in some doubt; see the notes after the results.", "values": {"sites": {"Ir": {"isomer_shift_mm_per_s": 1.12, "quadrupole_splitting_mm_per_s": -2.62, "Vzz_1e21_V_per_m2": -16.7, "asymmetry": 0.31, "Vzz_axis": "along a"}}}, "structure": {"cell": {"a": 4.335, "b": 4.786, "c": 10.839}, "sites": [["Sr", "2a", 0, 0, 0], ["Sr", "2b", 0.5, 0, 0.2889], ["Ir", "2a", 0, 0, 0.694], ["Ge", "2b", 0.5, 0, 0.5963]], "relaxed_in": "r²SCAN", "starting_structure": "a calculated one from the Open Quantum Materials Database"}, "ground_state": {"method": "r²SCAN", "program": "dft", "energy_above_hull_meV_per_atom": 51, "magnetic_order": "none"}, "notes_on_the_results": {"notes": ["The parameters are for atoms at rest. Velocities are for the γ ray of 73 keV. The splitting has the sign of eQVzz, for the ground level's tabulated quadrupole moment Q of +751 mb (Stone, IAEA, INDC(NDS)-0833, 2021).", "By Löwdin's projections in the DFT code, Ir's d orbitals hold 8.23 electrons, and dxy + dx²−y² − (dxz + dyz)/2 − dz² is +0.29, with z along the axis of Vzz. These counts move charge from anions to cations, so they compare only between sites with like neighbours, and to about 0.03 electron. A positive imbalance makes Vzz more positive, but uneven p orbitals, which aren't counted, often outweigh it.", "The isomer shift is against Ir metal, from the density at the nucleus by a straight line that is fitted to the measured shifts of 7 sites. So few sites make the known error itself unsure, and five of them are complex ions, which we calculated in salts of our own choice.", "The remaining notes are on the crystal's structure and ground state.", "Another structure of this formula, one from Alexandria in space group R3m, lies 6 meV per atom below the crystal."]}, "run_times": {"this_property": ["r²SCAN single point with electric field gradients (4 atoms, 9,216 k-points): 5.1 min on 4 vCPUs (Intel Xeon).", "r²SCAN single point with electric field gradients on a coarser k-mesh as a check (4 atoms, 3,600 k-points): 86 s on 4 vCPUs (Intel Xeon).", "r²SCAN single point (4 atoms, 1,872 k-points): 55 s on 4 vCPUs (AMD EPYC).", "Together these used 30 vCPU-minutes."]}}